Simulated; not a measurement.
{"formula": "NiRhPt2", "space_group": "Cmmm", "property": "magnetocrystalline anisotropy and orbital moments", "method": {"name": "r²SCAN with spin–orbit coupling, in the projected form, by second variation, summed by tetrahedra", "program": "dft", "known_error": "On 20 ferromagnetic metals in our tests, given their measured structures and orders, it had the measured easy direction for 16 and the anisotropy constant within a factor of two for 10, but another order can reverse its sign. r²SCAN has no unique form for spins that can tilt. On 60 random magnets with small cells, in the DFT code but with smearing, older PAW data and coarser k-meshes, the spin–orbit part in its multicollinear form, which we trust less, differed from the projected form's by a median of 21%, and had the other sign for 6. In the projected form, second variation came within 10% of self-consistent runs for 56 of the 58 of those that had both."}, "notes": ["The anisotropy field is 2K/M, the magnetic hardness is √(K/μ₀M²), and the bound on the energy product is for a coercivity as large as that field.", "With so heavy an element, second variation can be a third off a self-consistent result.", "The anisotropy is for 0 K, and includes the dipolar energy. We haven't tested the orbital moments against measurements.", "The remaining notes are on the crystal's structure and ground state.", "r²SCAN can give a metal moments that are too large, or that the real one lacks, and can choose the wrong order."], "values": {"anisotropy_constant_MJ_per_m3": 2.63, "anisotropy_energy_meV_per_magnetic_atom": 0.92, "easy_axis": "a", "hard_axis": "c", "direction_is_clear_of_the_k_point_error": true, "anisotropy_field_T": 17, "magnetic_hardness_parameter": 4.57, "bound_on_the_energy_product_kJ_per_m3": 32, "spin_magnetisation_T": 0.4, "orbital_moments_μB": {"spins along a": {"Ni": 0.026, "Rh": 0.021, "Pt": 0.052}, "spins along b": {"Ni": 0.039, "Rh": 0.029, "Pt": 0.044}}}, "structure": {"cell": {"a": 5.393, "b": 7.64, "c": 2.71}, "sites": [["Ni", "2a", 0, 0, 0], ["Rh", "2b", 0.5, 0, 0], ["Pt", "4f", 0.25, 0.25, 0.5]], "relaxed_in": "r²SCAN", "starting_structure": "a calculated one from the Alexandria database"}, "ground_state": {"method": "r²SCAN", "program": "dft", "energy_above_hull_meV_per_atom": 1, "magnetic_order": "ferromagnetic"}, "notes_on_the_results": {"notes": ["Spin–orbit coupling is added to the collinear state by second variation. In r²SCAN the spin moments within atomic spheres are Ni 1.13, Rh 0.43, Pt 0.22 μB. The magnetic atoms are taken to be those of Ni.", "The easiest direction is a. Spins along b cost 0.92 meV per magnetic atom more, and along c, the hardest, 1.58. The barrier between the first two is K = 2.63 MJ/m³, to within about 0.47 from the k-points and how they are summed.", "In meV per magnetic atom, the energy along b less that along a is made of +0.89 from spin–orbit coupling in second variation with smearing, +0.02 from removing the smearing and +0.00 from the dipolar fields between the atoms (without a sample's shape). Half the change in each element's spin–orbit energy is Ni −0.04, Rh −0.04, Pt +0.82. That splits what two elements cause together equally between them, and would add up to the first part if second order were exact.", "Orbital moments are means over a site's atoms, projected on orthogonalised (Löwdin) atomic orbitals, in second variation, and positive where parallel to the atom's spin.", "The dipolar part is summed over the spin density of the run without spin–orbit coupling. It leaves out each atom's field on itself, taking an atom to be all the points that lie nearest to it.", "In its projected form, r²SCAN sees the spin density only along the direction that is being tested, so a tilt of the spins away from that direction has no exchange field.", "The moments in this calculation differ from the ground state's by up to 0.11 μB, so it may be in another electronic state, with another anisotropy.", "The finest k-mesh has 18,522 points. The directions' energies are summed on it by tetrahedra, which have no smearing but converge more slowly with the k-mesh. The density, the spin and orbital moments and the elements' shares have a Gaussian smearing of 0.1 eV. The PAW data and the cutoff, of 627 eV, are the defaults of the DFT code."]}, "run_times": {"this_property": ["r²SCAN single point (4 atoms, 686 k-points, spin-polarised): 30 s on 4 vCPUs (Intel Xeon).", "NumPy and SciPy, dipolar sum over the spin density: 2 s on 4 vCPUs (Intel Xeon).", "r²SCAN single point with force-theorem magnetic anisotropy, continued from the converged state, 2 runs (4 atoms, 686 k-points, spin-polarised): 3.0 min (5,488-point k-mesh for the non-self-consistent bands) and 6.5 min (18,522-point k-mesh for the non-self-consistent bands) on 4 vCPUs (Intel Xeon).", "Together these used 40 vCPU-minutes."]}}